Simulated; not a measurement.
{"formula": "Ba2Au3Al4Si", "space_group": "P-4m2", "property": "relaxed structure and formation energy", "method": {"name": "r²SCAN", "program": "our DFT code", "known_error": "On alloys and other crystals with few anions or none in our tests, it missed measured formation enthalpies by 0.05 eV per atom and volumes by 1.5% on average. Its competing phases and elements may have used any of our builds. Put on one zero, their energies agreed within 0.13 meV per atom in nine of ten, but about one magnetic run in fifty ended in another state."}, "notes": ["A learned potential took the relaxation's first steps, and DFT finished it. No distortion of lower symmetry was looked for, except any that an order of spins or orbitals brings, so the crystal may be unstable against one.", "The values with spin–orbit coupling rest on a further run, with no atom moved. All the others leave it out. In our tests on six compounds, our DFT code and VASP differed by 0.01 eV per atom on average in the coupling's effect on the formation energy.", "The hull is built from a list of measured and predicted phases of these elements, in the same method. Most of those were relaxed by a learned potential and then loosely by DFT, which in a few left the potential's cell as it was.", "In our tests the cohesive energies of 22 transition metals missed by 0.4 eV per atom on average, and a compound carries its elements' errors in proportion.", "The states at the Fermi level are averaged over about 0.1 eV.", "A label such as Au1 counts that element's sites, in the structure's order.", "The formation energy is relative to bcc Ba, fcc Au, fcc Al and diamond Si.", "Our list of phases has no other structure of this formula, so none was compared."], "structure": {"cell": {"a": 4.574, "c": 10.7}, "sites": [["Ba", "2g", 0, 0.5, 0.2463], ["Au", "1a", 0, 0, 0], ["Au", "2g", 0, 0.5, 0.6246], ["Al", "1c", 0.5, 0.5, 0.5], ["Al", "1d", 0, 0, 0.5], ["Al", "2g", 0, 0.5, 0.8739], ["Si", "1b", 0.5, 0.5, 0]], "relaxed_in": "r²SCAN", "before_relaxation": {"source": "a calculated one from the Alexandria database", "space_group": "P-4m2", "cell": {"a": 4.676, "c": 10.458}, "sites": [["Ba", "2g", 0, 0.5, 0.2438], ["Au", "1a", 0, 0, 0], ["Au", "2g", 0, 0.5, 0.6234], ["Al", "1c", 0.5, 0.5, 0.5], ["Al", "1d", 0, 0, 0.5], ["Al", "2g", 0, 0.5, 0.8782], ["Si", "1b", 0.5, 0.5, 0]]}}, "values": {"formation_energy_eV_per_atom": -0.56, "energy_above_hull_meV_per_atom": 59, "cohesive_energy_eV_per_atom": 3.9, "band_gap_eV": 0.0, "states_at_fermi_level_per_eV_per_atom": 0.52, "unenhanced_sommerfeld_coefficient_mJ_per_K2_per_mol_of_atoms": 1.22, "density_g_per_cm3": 7.43, "volume_Å3_per_atom": 22.38, "magnetic_order": "none", "formation_energy_with_spin_orbit_eV_per_atom": -0.582, "band_gap_with_spin_orbit_eV": 0.0, "states_at_fermi_level_with_spin_orbit_per_eV_per_atom": 0.52, "dimensions_of_bonding": 3, "is_polar": false, "nearest_neighbours_Å": {"Au–Al": 2.65, "Al–Si": 2.66, "Ba–Al": 3.48}, "neighbours": {"Ba": "8 Al (4 at 3.48 and 4 at 3.55 Å), 6 Au (2 at 3.49 and 4 at 3.52 Å) and 2 Si at 3.49 Å", "Au1": "4 Al at 2.66 Å, 4 Si at 3.23 Å and 4 Ba at 3.49 Å", "Au2": "5 Al (4 at 2.65 and 1 at 2.67 Å) and 4 Ba at 3.52 Å", "Al1 and Al2": "4 Au at 2.65 Å, 4 Al at 3.23 Å and 4 Ba at 3.55 Å", "Al3": "3 Au (2 at 2.66 and 1 at 2.67 Å), 2 Si at 2.66 Å and 4 Ba at 3.48 Å", "Si": "4 Al at 2.66 Å, 4 Au at 3.23 Å and 4 Ba at 3.49 Å [distorted cuboctahedron]"}, "lowest_mixture_of_other_formulas": [{"formula": "Ba2Au5Al5", "space_group": "Amm2", "share_of_atoms": 0.48, "formation_energy_eV_per_atom": -0.685, "structure_is_by_analogy": true}, {"formula": "BaAu2Al4", "space_group": "Pnma", "share_of_atoms": 0.28, "formation_energy_eV_per_atom": -0.553, "structure_is_from": "Alexandria"}, {"formula": "BaAlSi", "space_group": "P-6m2", "share_of_atoms": 0.12, "formation_energy_eV_per_atom": -0.469, "structure_is_from": "the Materials Project"}, {"formula": "Ba2AuSi3", "space_group": "Fddd", "share_of_atoms": 0.12, "formation_energy_eV_per_atom": -0.658, "structure_is_by_analogy": true}], "energy_above_that_mixture_meV_per_atom": 59}, "notes_on_the_results": {"notes": ["No lower state came from starting with parallel spins."]}, "run_times": {"relaxation_and_ground_state": ["The learned potential PET-MAD, first guess at the structure, which DFT may not use (10 atoms): 11 s on 4 vCPUs (AMD EPYC).", "Our DFT code, r²SCAN single point, 5 runs (10 atoms): from 15 s (75 k-points, spin-polarised) to 29 s (144 k-points, spin-polarised, light settings) on 4 vCPUs (AMD EPYC), summing to 1.8 min.", "Our DFT code, r²SCAN relaxation (10 atoms, 192 k-points, 4 steps): 9 s on 16 vCPUs (AMD EPYC).", "Our DFT code, r²SCAN single point with band energies (10 atoms, 196 k-points, bands at 121 k-points): 13 s on 16 vCPUs (AMD EPYC).", "Our DFT code, r²SCAN single point with density of states (10 atoms, 147 k-points, 1,176-point k-mesh for the density of states): 13 s on 16 vCPUs (AMD EPYC).", "Our DFT code, r²SCAN+SOC single point with density of states (10 atoms, 147 k-points, 1,176-point k-mesh for the density of states): 33 s on 16 vCPUs (AMD EPYC).", "Together these used 26 vCPU-minutes."]}}